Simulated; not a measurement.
{"material": "amorphous SiO₂/largely crystalline HfO₂ with an oxide layer of 50% Dy and 50% Pr", "family": "dipole layers between amorphous silica and largely crystalline hafnia", "design": {"dopant": "Pr", "codopant": "Dy", "share": 50}, "added_cations_1e14_per_cm2": {"Dy": 3.63, "Pr": 3.63}, "method": "Learned potentials made this structure. NEP89 quenched the two films, and PET-MAD relaxed them, and then, with every mass set to 25 u, melted the middle of the stack at 5000 K, held it at 3200 K for 4.5 ps, cooled it to 1400 K in 9 ps and then to 100 K, and relaxed it. r²SCAN in our DFT code at 500 eV (PAW, Γ point, dipole correction) then relaxed it for up to 12 steps, towards 0.12 eV/Å. Atoms tagged 0 stayed where the potentials put them, and those tagged 2 moved as one body. The undoped stacks' and crystalline oxides' values were calculated beforehand in our DFT code, with the same PAW files. A threshold shift is the vacuum step of a blank, which is the same stack with a layer of HfO₂, less this stack's. The learned potential is poor for open 4f shells, so it melted Y in place of Dy, and only the DFT relaxation tells the two apart. There Dy is trivalent, with its 4f electrons held in the core, so their levels are left out of the gap. The learned potential is poor for open 4f shells, so it melted La in place of Pr, and only the DFT relaxation tells the two apart. There Pr is trivalent, with its 4f electrons held in the core, so their levels are left out of the gap.", "check_against_measurements": "This method missed its check: for six elements, differences between mean shifts were 0.32 V off, where 0.25 was allowed and predicting no change gives 0.44. That supports a large change's direction, and not its size. The other quantities are unchecked. Measured with Dy alone, in other stacks: about −0.25 V from a 1 nm cap, of which an unknown share reached the interface (Van Elshocht et al., Journal of Vacuum Science and Technology B 27, 209, 2009). No measured shift was compared for Pr.", "limits": "There is no silicon channel, gate metal or fixed charge, and the layer was put at the interface by hand. The potentials have no explicit long-range electrostatics. PET-MAD's energies favour large dipoles more than r²SCAN's do, so it probably exaggerates differences between layers. The slab's free faces can set its gap. The melt's height is fixed by an assumed volume for each oxide, which the added thickness mostly repeats.", "note": "This is one small glass. Its step scatters from glass to glass by 0.6 to 1.2 V, depending on the layer, so only the mean of many is a prediction. A state's shares are as our DFT code divides it among the atoms, and another division would give other shares.", "caution": "Some of these results are doubtful; see the notes after them.", "zero_of_the_shifts": "The blank only adds HfO₂ to HfO₂, which should shift nothing, yet its vacuum step lies 0.26 ± 0.05 V from that of the stack with no layer, for an unknown cause. So the zero of these shifts is unsure by about that much, and those from the blank were mostly more negative than the measured ones.", "threshold_shift_of_all_cells_V": {"mean": -0.549, "standard_error": 0.068, "cells": 128, "mean_from_the_stack_with_no_layer": -0.284}, "r2SCAN": {"vacuum_step_hafnia_less_silica_eV": -1.215, "slab_gap_eV": 4.038, "highest_filled_state_shares": {"O": 0.93, "Si": 0.01, "Hf": 0.03, "Pr": 0.0, "Dy": 0.03}, "lowest_empty_state_shares": {"O": 0.4, "Si": 0.0, "Hf": 0.51, "Pr": 0.08, "Dy": 0.01}, "threshold_shift_V": -0.614, "largest_force_left_eV_per_angstrom": 0.059, "dopants": {"Dy": {"effective_coordination_number": 4.75, "oxygen_bond_angstrom": 2.225, "share_of_its_oxygens_on_Si": 0.39, "share_of_its_oxygens_on_Hf": 0.5}, "Pr": {"effective_coordination_number": 5.22, "oxygen_bond_angstrom": 2.392, "share_of_its_oxygens_on_Si": 0.3, "share_of_its_oxygens_on_Hf": 0.6}}, "Si_O_Si_bridges": 43, "oxygens_on_one_Si": 10, "O_O_bonds": 0}, "structure_from_the_learned_potentials": {"cell_angstrom": [10.5, 10.5, 29.0], "elements": "O O Si O O Si O O O O Si Si O Si O O Si Si Si O Si O O O Si Si O O O O Si Si O O O O Si O O O O O Si O Si Si O Si O O O O Si O O O O O O O O Si O Si Si Si O O Si O O O O O Hf O O O O O O Hf Hf Hf Hf O Hf Hf O O O O O O O Hf O Hf O O O O O O Hf O Hf Hf O O Hf O Hf O O O O O Hf Hf Hf O O Hf O O O Hf O O O Hf Hf O O Hf O O O O Hf Hf O O Pr Pr O O O Dy O O O Dy O O O Dy Dy Pr O O O Pr", "tags": "10011100110111100111001010010100011010000001010000110001011001111111010121122121211112211111222221211221122211222122111111112222111221221211222211111111111111111111", "positions_angstrom": [[8.7, 5.208, 11.519], [4.109, 6.675, 7.186], [1.584, 4.051, 7.709], [8.975, 0.007, 11.643], [6.427, 6.341, 11.07], [1.579, 4.363, 10.865], [2.352, 7.379, 5.432], [8.678, 5.124, 7.326], [3.845, 1.976, 10.046], [8.791, 3.52, 9.44], [1.629, 8.667, 6.153], [7.937, 6.621, 11.664], [4.397, 2.125, 12.795], [1.462, 9.147, 9.242], [6.584, 1.103, 11.12], [1.655, 8.47, 7.779], [7.398, 9.168, 8.242], [2.79, 6.96, 11.087], [7.893, 1.125, 12.13], [2.75, 3.645, 11.739], [3.836, 0.393, 6.01], [2.869, 3.189, 7.241], [1.556, 5.922, 11.266], [0.127, 3.354, 7.544], [1.157, 6.152, 15.502], [7.943, 5.652, 5.962], [7.91, 9.407, 5.142], [10.448, 9.324, 9.761], [6.96, 10.434, 7.322], [2.295, 8.213, 10.239], [5.672, 6.67, 7.605], [6.789, 10.482, 5.701], [5.194, 10.15, 5.46], [2.167, 0.106, 9.341], [3.237, 7.554, 12.514], [5.534, 3.272, 6.367], [9.658, 9.096, 11.187], [0.074, 8.82, 5.665], [6.182, 8.06, 8.301], [6.534, 6.389, 6.274], [7.602, 4.289, 5.089], [2.514, 9.981, 5.758], [3.943, 3.288, 6.011], [4.762, 10.084, 9.829], [9.007, 8.393, 5.868], [6.134, 10.107, 10.679], [3.984, 0.674, 7.616], [2.973, 6.073, 6.18], [8.116, 2.613, 6.992], [3.692, 1.853, 5.257], [0.225, 3.614, 11.28], [1.822, 4.256, 9.289], [9.042, 3.619, 7.84], [3.614, 4.779, 5.357], [7.008, 1.477, 5.056], [3.996, 6.203, 10.294], [8.846, 6.849, 5.315], [1.905, 4.973, 14.684], [7.69, 7.106, 13.181], [8.65, 8.45, 7.466], [5.913, 5.393, 8.573], [3.696, 0.615, 9.194], [8.472, 2.63, 11.959], [9.132, 3.739, 11.018], [4.164, 2.854, 11.372], [5.419, 5.43, 10.167], [8.708, 7.79, 10.885], [5.26, 3.97, 10.857], [7.038, 2.917, 5.826], [7.412, 9.684, 9.738], [1.665, 5.462, 6.931], [9.26, 0.74, 18.166], [0.546, 5.968, 23.937], [4.214, 4.106, 18.084], [3.2, 4.35, 19.777], [8.186, 7.71, 21.928], [5.466, 0.714, 22.124], [1.341, 3.877, 19.174], [8.23, 2.458, 23.883], [4.27, 9.496, 20.351], [0.54, 2.469, 23.942], [7.211, 9.644, 16.982], [3.417, 7.693, 19.788], [0.394, 5.792, 18.751], [7.858, 4.039, 19.558], [0.539, 9.471, 23.944], [6.938, 4.209, 23.51], [8.254, 7.608, 19.568], [7.093, 9.611, 19.088], [7.665, 7.63, 17.591], [7.044, 5.894, 19.475], [9.295, 2.494, 20.203], [8.186, 4.207, 21.925], [8.23, 9.455, 23.889], [5.465, 4.214, 22.12], [1.688, 7.72, 23.515], [0.215, 0.716, 22.126], [3.12, 0.593, 19.801], [2.936, 7.726, 21.928], [3.879, 2.453, 20.268], [10.074, 7.714, 18.529], [8.186, 0.706, 21.93], [5.465, 7.717, 22.122], [3.875, 9.752, 14.452], [5.232, 2.382, 17.527], [0.213, 7.719, 22.128], [4.35, 2.465, 22.409], [6.936, 7.71, 23.513], [1.17, 0.969, 19.413], [9.377, 9.502, 20.292], [1.686, 0.719, 23.518], [8.235, 5.954, 23.883], [9.601, 2.464, 22.412], [8.844, 9.628, 15.855], [5.789, 2.462, 23.937], [2.981, 9.471, 23.888], [0.875, 9.967, 16.839], [2.11, 9.141, 19.098], [0.154, 2.44, 18.482], [0.234, 9.656, 18.676], [10.165, 0.775, 15.629], [6.33, 0.891, 16.597], [10.002, 5.934, 15.402], [7.996, 0.738, 19.851], [2.937, 4.217, 21.924], [2.986, 5.969, 23.878], [2.984, 2.472, 23.886], [9.603, 5.963, 22.411], [4.169, 7.698, 17.942], [9.433, 5.934, 20.256], [4.399, 5.946, 20.288], [9.599, 9.466, 22.415], [6.935, 0.709, 23.515], [6.897, 3.792, 17.594], [5.793, 5.963, 23.934], [4.353, 5.966, 22.406], [9.437, 4.222, 18.143], [0.215, 4.214, 22.126], [1.967, 6.238, 19.815], [3.932, 0.819, 18.009], [1.691, 4.217, 23.512], [4.349, 9.466, 22.413], [5.788, 9.462, 23.941], [2.936, 0.723, 21.931], [5.341, 7.792, 13.505], [3.095, 9.299, 16.654], [1.066, 0.673, 14.236], [1.451, 6.005, 17.094], [1.65, 7.676, 15.095], [8.54, 4.161, 16.023], [0.814, 2.251, 16.631], [0.153, 8.689, 12.369], [6.221, 8.64, 15.581], [8.422, 7.429, 15.2], [7.089, 5.736, 15.561], [5.93, 9.223, 11.996], [7.382, 0.827, 13.603], [1.852, 9.125, 13.472], [5.441, 0.906, 14.388], [2.381, 2.831, 14.528], [6.733, 2.254, 19.557], [4.409, 2.494, 15.694], [9.016, 2.3, 15.256], [5.782, 6.005, 17.448]]}, "structure_after_r2SCAN": {"cell_angstrom": [10.5, 10.5, 29.0], "elements": "O O Si O O Si O O O O Si Si O Si O O Si Si Si O Si O O O Si Si O O O O Si Si O O O O Si O O O O O Si O Si Si O Si O O O O Si O O O O O O O O Si O Si Si Si O O Si O O O O O Hf O O O O O O Hf Hf Hf Hf O Hf Hf O O O O O O O Hf O Hf O O O O O O Hf O Hf Hf O O Hf O Hf O O O O O Hf Hf Hf O O Hf O O O Hf O O O Hf Hf O O Hf O O O O Hf Hf O O Pr Pr O O O Dy O O O Dy O O O Dy Dy Pr O O O Pr", "tags": "10011100110111100111001010010100011010000001010000110001011001111111010121122121211112211111222221211221122211222122111111112222111221221211222211111111111111111111", "positions_angstrom": [[8.827, 5.2, 11.456], [4.109, 6.675, 7.186], [1.584, 4.051, 7.709], [9.148, -0.019, 11.615], [6.534, 6.356, 11.04], [1.7, 4.343, 10.86], [2.352, 7.379, 5.432], [8.678, 5.124, 7.326], [3.996, 1.997, 9.983], [8.822, 3.5, 9.436], [1.629, 8.667, 6.153], [8.068, 6.604, 11.606], [4.543, 2.046, 12.733], [1.58, 9.114, 9.262], [6.775, 1.131, 11.122], [1.655, 8.47, 7.779], [7.398, 9.168, 8.242], [2.924, 6.906, 11.079], [8.105, 1.119, 12.113], [2.882, 3.589, 11.687], [3.836, 0.393, 6.01], [2.869, 3.189, 7.241], [1.689, 5.887, 11.323], [0.127, 3.354, 7.544], [1.574, 5.995, 15.353], [7.943, 5.652, 5.962], [7.91, 9.407, 5.142], [10.593, 9.289, 9.816], [6.96, 10.434, 7.322], [2.426, 8.144, 10.212], [5.672, 6.67, 7.605], [6.789, 10.482, 5.701], [5.194, 10.15, 5.46], [2.293, 0.063, 9.412], [3.468, 7.508, 12.46], [5.534, 3.272, 6.367], [9.82, 9.05, 11.236], [0.074, 8.82, 5.665], [6.182, 8.06, 8.301], [6.534, 6.389, 6.274], [7.602, 4.289, 5.089], [2.514, 9.981, 5.758], [3.943, 3.288, 6.011], [4.891, 10.111, 9.863], [9.007, 8.393, 5.868], [6.266, 10.146, 10.712], [3.984, 0.674, 7.616], [2.973, 6.073, 6.18], [8.116, 2.613, 6.992], [3.692, 1.853, 5.257], [0.343, 3.593, 11.234], [1.877, 4.292, 9.273], [9.042, 3.619, 7.84], [3.614, 4.779, 5.357], [7.008, 1.477, 5.056], [4.082, 6.123, 10.271], [8.846, 6.849, 5.315], [2.304, 4.84, 14.508], [7.844, 7.074, 13.126], [8.65, 8.45, 7.466], [5.913, 5.393, 8.573], [3.802, 0.602, 9.204], [8.644, 2.63, 11.957], [9.258, 3.726, 10.985], [4.304, 2.829, 11.338], [5.52, 5.406, 10.172], [8.846, 7.78, 10.855], [5.417, 3.959, 10.901], [7.038, 2.917, 5.826], [7.486, 9.651, 9.744], [1.665, 5.462, 6.931], [9.855, 0.59, 18.007], [1.149, 5.785, 23.796], [4.762, 3.971, 17.941], [3.776, 4.175, 19.642], [8.789, 7.527, 21.788], [6.069, 0.531, 21.983], [1.926, 3.695, 19.035], [8.834, 2.275, 23.742], [4.846, 9.308, 20.207], [1.144, 2.286, 23.801], [7.607, 9.471, 16.838], [3.982, 7.506, 19.655], [0.955, 5.594, 18.642], [8.433, 3.864, 19.445], [1.142, 9.288, 23.803], [7.541, 4.026, 23.369], [8.83, 7.443, 19.405], [7.661, 9.464, 18.937], [8.192, 7.468, 17.441], [7.637, 5.723, 19.348], [9.892, 2.314, 20.074], [8.789, 4.024, 21.784], [8.834, 9.272, 23.748], [6.068, 4.031, 21.979], [2.291, 7.537, 23.374], [0.819, 0.533, 21.985], [3.686, 0.402, 19.665], [3.539, 7.542, 21.787], [4.47, 2.264, 20.1], [10.633, 7.528, 18.399], [8.789, 0.523, 21.789], [6.068, 7.534, 21.981], [4.182, 9.609, 14.374], [5.721, 2.209, 17.384], [0.817, 7.536, 21.987], [4.953, 2.282, 22.268], [7.54, 7.527, 23.372], [1.748, 0.786, 19.261], [9.951, 9.332, 20.146], [2.289, 0.536, 23.377], [8.838, 5.771, 23.742], [10.204, 2.28, 22.271], [9.229, 9.481, 15.701], [6.392, 2.279, 23.796], [3.585, 9.288, 23.747], [1.378, 9.768, 16.671], [2.665, 8.95, 18.968], [0.726, 2.272, 18.361], [0.798, 9.479, 18.521], [10.574, 0.619, 15.56], [6.794, 0.745, 16.438], [10.421, 5.815, 15.243], [8.594, 0.567, 19.712], [3.54, 4.034, 21.783], [3.59, 5.786, 23.738], [3.587, 2.289, 23.745], [10.206, 5.78, 22.27], [4.681, 7.456, 17.799], [10.006, 5.75, 20.129], [4.984, 5.769, 20.151], [10.202, 9.283, 22.274], [7.538, 0.526, 23.374], [7.43, 3.608, 17.499], [6.396, 5.78, 23.793], [4.957, 5.783, 22.265], [9.993, 4.04, 18.018], [0.818, 4.031, 21.985], [2.549, 6.052, 19.665], [4.463, 0.6, 17.857], [2.294, 4.034, 23.372], [4.952, 9.283, 22.272], [6.391, 9.279, 23.8], [3.54, 0.54, 21.79], [5.569, 7.729, 13.468], [3.604, 9.077, 16.564], [1.42, 0.576, 14.112], [1.886, 5.781, 16.932], [2.084, 7.526, 15.018], [9.032, 4.026, 15.935], [1.347, 2.076, 16.499], [0.268, 8.613, 12.454], [6.515, 8.44, 15.543], [8.815, 7.272, 15.063], [7.548, 5.552, 15.44], [6.08, 9.352, 12.086], [7.668, 0.845, 13.604], [2.101, 9.029, 13.448], [5.699, 0.777, 14.241], [2.73, 2.655, 14.485], [7.332, 2.075, 19.473], [4.81, 2.333, 15.607], [9.508, 2.166, 15.163], [6.338, 5.822, 17.371]]}, "notes_on_the_results": {"known_limit": "Where our DFT code holds a lanthanide's 4f shell in the core, it uses pslibrary's PAW files with an added f projector. That projector was set by agreement with VASP, so a repeat in VASP isn't wholly independent. "}, "run_times": ["melt and quench of 2 cells with the learned potential PET-MAD, 64 runs (164 atoms): 3,172 to 6,674 s each on 4 vCPUs (AMD EPYC, Intel Xeon).", "r²SCAN relaxation in our DFT code, 128 runs (164 atoms): 151 to 1,107 s each on 16 vCPUs (AMD EPYC, Intel Xeon).", "HSE06 single point in our DFT code, 4 runs (164 atoms): 592 to 872 s each on 16 vCPUs (AMD EPYC, Intel Xeon)."]}